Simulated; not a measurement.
{"formula": "ScFe4B", "space_group": "P6/mmm", "property": "magnetic moments under pressure", "method": {"name": "r²SCAN, from cells of slightly less and more volume with the shape and atoms relaxed, at 0 K", "program": "dft", "known_error": "In our tests of r²SCAN on three strongly magnetic metals, the net moment's fall with pressure was within 12% of the measured one in two of them, but three times too small in YFe₂, and in 29 crystals whose d ln m/d ln V was 1 or more, another meta-GGA found no magnetic order in half, and typically differed by a factor of two in the rest."}, "notes": ["The remaining notes are on the crystal's structure and ground state.", "r²SCAN puts the magnetic metals Cr, Fe and Co too low in energy beside many of their compounds, so one that has been made can seem unstable, most of all where that element is among its competing phases.", "r²SCAN can give a metal moments that are too large, or that the real one lacks, and can choose the wrong order."], "values": {"log_moment_slope_with_log_volume": 0.79, "hydrostatic_bulk_modulus_GPa": 161}, "structure": {"cell": {"a": 4.95, "c": 6.983}, "sites": [["Sc", "1a", 0, 0, 0], ["Sc", "1b", 0, 0, 0.5], ["Fe", "2c", "1/3", "2/3", 0], ["Fe", "6i", 0.5, 0, 0.2854], ["B", "2d", "1/3", "2/3", 0.5]], "relaxed_in": "r²SCAN", "starting_structure": "a calculated one from the Alexandria database"}, "ground_state": {"method": "r²SCAN", "program": "dft", "energy_above_hull_meV_per_atom": 87, "magnetic_order": "ferromagnetic"}, "notes_on_the_results": {"notes": ["With 2% less and more volume (steps of 0.02 in ln V), and the shape and atoms relaxed, in the same magnetic order, the pressure changes by +3.37 and −3.07 GPa, which is a bulk modulus of 161 GPa. Each 1% of volume changes a by 0.36% and c by 0.28%.", "The integral of the spin density's size, which is 1.86 μB per atom, changes by −1.59% when squeezed and by +1.58% when stretched, so d ln m/d ln V is 0.79. The net moment changes by −0.083 and +0.084 μB per formula unit."]}, "run_times": {"this_property": ["r²SCAN relaxation in a fixed cell, 5 runs (12 atoms, 700 k-points, spin-polarised): from 21 s (2 steps) to 35 s (3 steps) on 16 vCPUs (Intel Xeon), summing to 2.4 min."]}}